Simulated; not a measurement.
{"formula": "Sr5Ru2N6", "space_group": "C2/c", "property": "plasma frequency and Fermi velocity", "method": {"name": "r²SCAN", "program": "The DFT code and BoltzTraP2 26.3.1", "known_error": "In our tests on 28 metals, its plasma frequencies missed the measured ones by 13% in the median and were mostly too high, most of all in the magnets Fe and FeSn, at 1.7 and 2.6 times the measured."}, "notes": ["BoltzTraP2 interpolated the bands from 368 irreducible k-points. The sums over the Fermi surface are at 300 K, without spin–orbit coupling. The plasma frequency is Drude's, unscreened. All electrons are taken to have one mean free path λ, which isn't calculated. Correlations that make electrons heavier are left out."], "caution": "The crystal's structure or ground state is in some doubt; see the notes after the results.", "values": {"plasma_frequency_eV": 0.98, "rms_fermi_velocity_1e5_m_per_s": 1.28, "resistivity_times_mean_free_path_1e-16_ohm_m2": 69.4, "lowest_plasma_frequency_eV": 0.88, "highest_plasma_frequency_eV": 1.11, "resistivity_times_mean_free_path_along_best_axis_1e-16_ohm_m2": 53.5, "resistivity_times_mean_free_path_along_worst_axis_1e-16_ohm_m2": 93.3}, "structure": {"cell": {"a": 10.433, "b": 6.838, "c": 13.194, "beta": 102.59}, "sites": [["Sr", "4e", 0, 0.1167, 0.25], ["Sr", "8f", 0.0626, 0.2381, 0.9985], ["Sr", "8f", 0.1585, 0.4018, 0.7171], ["Ru", "8f", 0.2316, 0.3993, 0.4424], ["N", "8f", 0.0563, 0.4511, 0.3764], ["N", "8f", 0.1475, 0.0453, 0.6424], ["N", "8f", 0.2073, 0.0372, 0.4208]], "relaxed_in": "r²SCAN", "starting_structure": "a calculated one from the Materials Project"}, "ground_state": {"method": "r²SCAN", "program": "dft", "energy_above_hull_meV_per_atom": 58, "magnetic_order": "none"}, "notes_on_the_results": {"notes": ["The plasma frequency is 1.11 eV along [10−1], 0.95 along b and 0.88 at 13° from [101], with a root mean square of 0.98. On their own k-mesh, these sums have 0.40 states per eV and atom at the Fermi level.", "The resistivity times λ is 53.5 × 10⁻¹⁶ Ω m² along [10−1], 72.3 along b and 93.3 at 14° from [101], with a harmonic mean of 69.4.", "The remaining notes are on the crystal's structure and ground state.", "Started from a learned potential's guess instead, DFT relaxes the crystal into another form, with space group C2/c and 17.33 Å³ per atom, which is 25 meV per atom lower.", "Another structure of this formula, one from the Materials Project in space group C2/c too but with its atoms arranged differently, lies 24 meV per atom below the crystal."]}, "run_times": {"this_property": ["r²SCAN single point with band energies, 5 runs (26 atoms, 96 k-points): from 13 s (bands at 57 k-points) to 71 s (bands at 320 k-points) on 16 vCPUs, summing to 3.7 min.", "BoltzTraP2, band interpolation and Boltzmann transport, 3 runs (26 atoms, 6 bands): from 3 s (57 irreducible k-points) to 3 s (368 irreducible k-points) on 4 vCPUs (AMD EPYC), summing to 9 s.", "Together these used 60 vCPU-minutes."]}}